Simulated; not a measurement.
{"formula": "HoPd2Sn", "space_group": "Fm-3m", "property": "optical response and colour of a metal", "method": {"name": "r²SCAN", "program": "our DFT code", "known_error": "In our tests on 21 metals, its reflectance near 633 nm missed the measured one by 4 percentage points in the median, but by 19 to 28 in copper, TiN and AuAl₂, and in an earlier test by 38 in VN."}, "notes": ["The spectrum is that of independent particles, without local fields or spin–orbit coupling. The free electrons' damping isn't calculated, but taken as 0.1 eV. The transitions between bands are smeared by 0.1 eV, and their lifetimes, which would smooth peaks and dips, are left out.", "A reflectance is a flat surface's at normal incidence, and the colour is that of its mirror reflection in daylight. They and ε are means over polarisations. The film is free-standing and has that mean ε, and the sunlight is AM1.5G. The sphere is far smaller than the wavelength, and a value for a range is a mean over photon energy. The dip is the lowest clear local minimum from 390 to 750 nm, and its place is only rough.", "The 4f electrons of Ho are held in the core, so every transition from or to them is missing.", "The lowest plasmon is taken as the first energy at which ε₁ rises through zero with an ε₂ under 2, or under 5 if that zero is sharp. The strongest peak of energy loss can lie far higher. Over 8 eV ε₁ often grazes zero, so the plasmon can be many eV wide, and another zero could have counted. Its energy hasn't been tested against measurement.", "The remaining notes are on the crystal's structure and ground state.", "A real form can lie above another if it is made at high pressure or temperature. DFT can also misrank two forms, as r²SCAN puts rutile above anatase, and hcp Co above bcc.", "Ho is calculated as trivalent, with its 4f electrons held in the core, so their moment and levels are left out. Its PAW file is pslibrary's, regenerated with an added f projector that was set by agreement with VASP.", "The ground state's values with spin–orbit coupling are our DFT code's without it, plus the changes that VASP finds in r²SCAN, since our DFT code can't add it with our PAW files that hold 4f electrons in the core."], "values": {"unscreened_plasma_energy_of_free_electrons_eV": 4.59, "lowest_plasmon_eV": 13.02, "interband_onset_eV": null, "reflectance_percent": {"450 nm": 25, "550 nm": 56, "633 nm": 58, "650 nm": 59}, "permittivity_at_633_nm": {"ε1": -5.9, "ε2": 13}, "dip_in_reflectance": {"wavelength_nm": 440, "reflectance_percent": 23}, "interband_ε2": {"0.5 eV": 41, "0.75 eV": 36, "1 eV": 22, "1.25 eV": 25, "1.5 eV": 27, "2 eV": 13, "3 eV": 6.7, "5 eV": 11}, "plasmonic_quality_−ε1/ε2_at_633_nm": 0.45, "colour_CIELAB": {"L*": 78, "a*": -7, "b*": 29, "C*": 30}, "sunlight_absorbed_by_an_opaque_piece_percent": 43, "daylight_through_a_10_nm_film_percent": 39, "absorption_of_a_small_sphere_in_water_um2_per_um3": {"400 to 700 nm": 24, "700 to 1350 nm": 5.8}, "mean_interband_ε2_from_800_to_2500_nm": 29}, "structure": {"cell": {"a": 6.716}, "sites": [["Ho", "4a", 0, 0, 0], ["Pd", "8c", 0.25, 0.25, 0.25], ["Sn", "4b", 0.5, 0.5, 0.5]], "relaxed_in": "r²SCAN", "starting_structure": "a measured one from the Crystallography Open Database"}, "ground_state": {"method": "r²SCAN", "program": "our DFT code", "energy_above_hull_meV_per_atom": 9, "magnetic_order_without_4f_moments": "none"}, "notes_on_the_results": {"notes": ["The mean ε₁ first rises through zero at 1.16 eV, but with an ε₂ of 17 that is too damped to count as a plasmon. The lowest zero that is sharp, or has little loss, is the plasmon at 13.02 eV.", "Up to 8 eV, the mean ε₂ of the transitions between bands has local peaks of 31 at 1.4 eV, 9.9 at 3.2 eV, 12 at 4.5 eV and 9.4 at 6.7 eV. It is already over 1 at 0.3 eV, the lowest energy that is looked at, so no onset is given. A clear window, in which it stays under 1 just above the plasmon, is looked for only where the plasmon lies under 5 eV.", "Between 0.5 and 5 eV, a small sphere of it in water absorbs with its most prominent peak at 2.56 eV, where its cross-section for each volume is 43 μm² per μm³ and ε is −1.5 + 5.7i. The sphere's plasmon needs ε₁ near −3.5 and a small ε₂.", "The remaining notes are on the crystal's structure and ground state.", "The crystal lies 9 meV per atom above another structure of this formula, one from Alexandria in space group P6_3/mmc."]}, "run_times": {"this_property": ["Our DFT code, r²SCAN single point with independent-particle optics (4 atoms, 9×9×9 k-mesh, 38 empty bands): 81 s on 4 vCPUs (AMD EPYC)."]}}